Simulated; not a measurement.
{"formula": "Ba2ScSbO6", "space_group": "Fm-3m", "property": "point defect", "of": {"defect": "Ba vacancy"}, "method": {"name": "r²SCAN supercell at one k-point, searched from several starting structures in PBEsol, corrected for its size, and set against HSE06's band edges", "program": "VASP 6.6.1, with our DFT code for the band edges and the permittivity, and pydefect 0.10.1 for the correction", "known_error": "This sort of defect wasn't checked systematically, but donors' levels deeper than 0.1 eV were 0.4 eV from measured ones on average, and anion vacancies' 0.6 eV, and localised holes were up to 0.8 eV too deep; formation energies were 0.5 eV off for Schottky and Frenkel pairs, nearly all in halides, and a like calculation of neutral oxygen vacancies was 0.8 eV off."}, "notes": ["At a charge of 0 or above, the vacancy's holes can bond the anions around it in many ways. So further starting structures brought those anions together, or moved one towards the empty site. The most promising new structures, if any, were also relaxed in r²SCAN, and count where it finds them clearly lower. A still lower one isn't ruled out.", "The remaining notes are on the crystal's structure and ground state.", "The gap in r²SCAN is typically 20 to 30% too narrow, by our tests."], "caution": "Some of these results are doubtful; see the notes after them.", "values": {"host_band_gap_eV": 5.34, "stable_charges": [0, -1, -2], "further_charges_may_be_stable": true, "transition_levels": [{"charges": "0/-1", "above_valence_band_eV": null, "below_conduction_band_eV": null}, {"charges": "-1/-2", "above_valence_band_eV": 0.76, "below_conduction_band_eV": 4.59, "kind": "hole localised at the defect"}], "formation_energy_with_fermi_level_at_valence_band_top_eV": {"+2": 4.75, "0": null, "-1": 4.89, "-2": 5.65}, "formation_energy_with_fermi_level_in_mid_gap_eV": 0.31, "growth_for_these_energies": {"favours_the_defect": "most", "chemical_potentials_from_elements_at_0_K_eV": {"Ba": -5.94}, "in_equilibrium_with": ["O₂ gas at 1000 K and 1 bar", "solid Sc₂O₃ from the Materials Project", "solid BaSb₂O₆ from the Materials Project"]}, "opposite_growth": {"chemical_potentials_from_elements_at_0_K_eV": {"Ba": -2.24}, "in_equilibrium_with": ["solid BaO from the Materials Project", "solid Ba₃Sb₂O from the Materials Project", "solid Ba₃Sc₂O₆ from OQMD"], "adds_to_formation_energy_eV": 3.7}, "unpaired_electrons": {"-1": 1, "-2": 0}, "capture_of_a_carrier": {"charge_before": -1, "captures": "electron", "zero_phonon_line_eV": 4.59, "relaxation_energy_eV": 0.9, "mean_phonon_energy_meV": 55, "huang_rhys_factor": 16.4, "classical_barrier_to_nonradiative_capture_eV": 3.79, "emission_peak_if_radiative_eV": 3.69, "emission_width_at_300_K_eV": 0.59}}, "structure": {"cell": {"a": 8.221}, "sites": [["Ba", "8c", 0.25, 0.25, 0.25], ["Sc", "4a", 0, 0, 0], ["Sb", "4b", 0.5, 0.5, 0.5], ["O", "24e", 0.257, 0, 0]], "relaxed_in": "r²SCAN", "starting_structure": "a calculated one from the Materials Cloud three-dimensional crystals database, as copied in the data set Massive Atomic Diversity"}, "ground_state": {"method": "r²SCAN", "program": "our DFT code", "energy_above_hull_meV_per_atom": 0, "magnetic_order": "none"}, "notes_on_the_results": {"notes": ["Charges from +2 to −2 were calculated, in a supercell of 60 atoms whose images lie 10.1 Å apart. There, at one mean-value k-point, away from Γ, VASP relaxed 22 defect structures with PBEsol, and then, with r²SCAN, the best at each charge that the defect held. A relaxation stops, often at its first step in the second functional, once it is predicted to gain under 4 meV more in the first or 8 meV in the second, and that gain is counted. One that runs out of steps may have up to 50 meV left. The size correction (after Kumagai and Oba) uses a static permittivity of 20.", "Aligned by the mean electrostatic potential, HSE06's valence-band top lies 0.79 eV below r²SCAN's, and its conduction-band bottom 0.46 eV above r²SCAN's, whose gap is 4.09 eV with the supercell's settings. These values leave out spin–orbit coupling, which hardly changes the ground state's gap. Unless it is said below, a deep level stays put while those edges move, so its depth changes by that edge's shift.", "The level (0/−1) isn't given: a further hole may well be held like the one before it, but this method can't show how deeply. At the level (−1/−2) the hole is localised on a single O (one with 3 Ba, 1 Sb and 1 Sc neighbours). Its energy is taken from the orbital that it empties, in the distorted cell with that orbital filled, since r²SCAN would spread it out, and moves with the valence-band top from r²SCAN to HSE06.", "At a charge of −2, its 12 nearest O (at first 2.91 Å away) move about 0.1 Å outwards. At a charge of +2, one O atom nearby moves 2.3 Å towards the site, and then has 2 O at 1.47 Å. At a charge of −1 the defect has the localised hole. 64% of its orbital is on one O. The O's bond to Sb, of 1.98 Å, lengthens by 0.06 Å, its bond to Sc, of 2.07 Å, lengthens by 0.13 Å, and its 3 bonds to Ba, of 2.83 to 2.87 Å, lengthen by between 0.03 and 0.16 Å.", "At a charge of 0 it or the atoms near it can rearrange, but the best such structure that was found misses being stable by 0.45 eV where it comes nearest: its 12 nearest O (at first 2.91 Å away) move by up to 0.2 Å outwards and 0.6 Å inwards, and two O have formed a bond of 1.57 Å.", "At a charge of −1 the defect can capture an electron from the conduction-band bottom, which frees 4.59 eV. The atoms then move, by 1.8 amu^½ Å in mass-weighted distance, and give 0.90 eV to phonons, so the emission peaks at 3.69 eV. Of that relaxation, 0.41 eV is the correction for the cell's size, mostly for the ions' polarisation beyond it. The motion and its forces are only those within the cell. By the forces that set off that motion, the phonons' mean energy is 55 meV, and so the Huang–Rhys factor is 16. That makes the band 0.52 eV wide at half its height in the cold, and 0.59 eV at 300 K. The two states' parabolas cross 3.8 eV up, which is the classical barrier to capture without light. Any error in HSE06's gap passes into these energies. Stiff modes rule the phonons' mean energy, so the Huang–Rhys factor is a lower bound. The electron is taken from its band's edge, though by this method it first traps itself in this crystal, by 0.63 eV, which would lower the zero-phonon line by as much. In our tests in GaN, this method's emission peaks were 0.15 to 0.9 eV too low.", "These further numbers aren't settled. A state at a charge of +1 isn't counted, since this method can't put a further, loosely held hole on the same footing as the trapped first one. If it is counted, then by r²SCAN's own states, at +2, +1, 0 and −2, without the trapped one, (+2/−2) lies 0.22 eV above the valence-band top, and the metastable (+2/+1) lies 1.69 eV above the valence-band top.", "By this method a hole also traps itself in the perfect crystal, by 0.27 eV, so no more than the rest of its depth binds it to the defect. Whether a charge more positive than 0 is stable isn't known, since that turns on an energy that this method can't give.", "These numbers aren't settled, and are only for information. With the Fermi level at the valence-band top, the formation energy came out at 4.82 eV or less at a charge of 0. A bound isn't a run's energy, but that of the next charge with a weakly bound carrier added.", "O₂ is taken as no richer than at 1000 K and 1 bar, and all else is at 0 K. With the Fermi level less than 2.52 eV below the conduction-band bottom its energy is below zero, so it would form until it had pushed the Fermi level back.", "Only the nearest neighbours are listed, so longer bonds may be left out. HSE06 often makes so wide a gap too narrow, by a few tenths of an eV or, in the widest, by over 2 eV, so levels may lie further from one edge or both than is given, and one just inside the true gap may be missed. The edges' error also passes into the formation energies of charged states, and of those with a shallow or localised carrier."]}, "run_times": {"this_property": ["Our DFT code, HSE06 single point (10 atoms, 4×4×4 k-mesh): 12 s on 16 vCPUs (Intel Xeon).", "Our DFT code, r²SCAN single point with band energies (10 atoms, 5×5×5 k-mesh, bands at 4 k-points): 8 s on 4 vCPUs (Intel Xeon).", "Our DFT code, r²SCAN DFPT Γ-point phonons, permittivity and Born charges with their ground state (10 atoms, 4×4×4 k-mesh, further k-points of its own for the field's response): 37 s on 4 vCPUs (AMD EPYC).", "pydefect, finite-size charge corrections, 26 runs: 2 to 6 s each on 4 vCPUs, summing to 90 s.", "Its runs, timed or not, include those on the perfect crystal, and any on an element, but not those behind its hull of competing phases."]}}